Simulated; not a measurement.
{"formula": "MnGa4", "space_group": "Im-3m", "property": "the elastic constants, and the bulk, shear and Young's moduli, in a hybrid", "method": {"name": "small strains in a hybrid, starting from the crystal as relaxed in B3LYP", "program": "dft", "run_in": "B3LYP", "in_general": "The crystal is strained slightly along each independent direction, in the hybrid that relaxed it and its own magnetic order. Each cell's atoms are relaxed on a coarse k-mesh, and r²SCAN's change of stress on a fine one corrects for that, except in a magnetic or correlated insulator, or where a strain nearly closes r²SCAN's gap. The moduli are Hill's means at 0 K. The DFT code relaxes the crystal and each strained cell's atoms, and gives the stresses. Our own scripts combine them and fit the constants.", "caveats": ["Those differ slightly, which adds to the error of any difference between the runs, and can by itself fail a check."]}, "caution": "Some of these results are doubtful; see the notes after them.", "structure": {"cell": {"a": 5.716}, "sites": [["Mn", "2a", 0, 0, 0], ["Ga", "8c", 0.25, 0.25, 0.25]], "relaxed_in": "B3LYP", "starting_structure": "a calculated one from the Materials Project"}, "values": {"bulk_modulus_in_GPa": 58, "shear_modulus_in_GPa": 45, "Young's_modulus_in_GPa": 108}, "notes_on_the_results": {"notes": ["The DFT code strained the relaxed crystal in B3LYP. Its largest moment is 2.65 μB. Its stresses are corrected for a coarse k-mesh by runs of r²SCAN. r²SCAN has next to no gap there, so a second coarse mesh checks that correction. With unscreened exchange a metal's shear constants may be further off. HSE06 is poor for d metals. In a magnetic alloy or element, B3LYP has several states of the d orbitals, and one of lower symmetry may lie below this one. In our tests in HSE06 one did in four of eight such metals, by 0.04 to 0.21 eV per atom.", "Elastic constants in GPa (atoms relaxed under strains of about 2%): C₁₁ = 115, C₁₂ = 29.7, C₄₄ = 47.2.", "A polycrystal, by Hill's mean: bulk modulus 58.3 GPa, shear modulus 45.4 GPa, Young's modulus 108 GPa, Poisson's ratio 0.19.", "With 54 k-points on the coarse mesh in place of 32, the bulk and shear moduli are 62.3 and 53.7 GPa, and single strains' stiffnesses move by up to 20%.", "Held at B3LYP's lattice and not its own, and with its atoms relaxed, r²SCAN gives a bulk modulus of 56.4 GPa and a shear modulus of 51.4 GPa."], "on_the_method": {"caveats": ["The DFT code strained the relaxed crystal in B3LYP. Its largest moment is 2.65 μB. Its stresses are corrected for a coarse k-mesh by runs of r²SCAN.", "With 54 k-points on the coarse mesh in place of 32, the bulk and shear moduli are 62.3 and 53.7 GPa, and single strains' stiffnesses move by up to 20%.", "r²SCAN has next to no gap there, so a second coarse mesh checks that correction. With unscreened exchange a metal's shear constants may be further off. HSE06 is poor for d metals. In a magnetic alloy or element, B3LYP has several states of the d orbitals, and one of lower symmetry may lie below this one. In our tests in HSE06 one did in four of eight such metals, by 0.04 to 0.21 eV per atom."]}}, "run_times": {"this_calculation": ["r²SCAN relaxation in a fixed cell for the elastic constants, 3 runs (10 atoms, 10×10×10 k-mesh, spin-polarised, 3 steps): 43 s to 6.4 min each on 16 vCPUs, summing to 10 min.", "B3LYP relaxation in a fixed cell for the elastic constants, 3 runs (10 atoms, 32 k-points, spin-polarised): from 1.8 min (4 steps) to 4.4 min (3 steps) on 16 vCPUs, summing to 8.9 min.", "r²SCAN single point for the elastic constants, 5 runs (10 atoms, spin-polarised): from 8 s (32 k-points) to 14 s (54 k-points) on 4 vCPUs (Intel Xeon), summing to 54 s.", "r²SCAN single point for the elastic constants, 3 runs (10 atoms, 10×10×10 k-mesh, spin-polarised): 44 to 80 s each on 16 vCPUs, summing to 3.0 min.", "B3LYP single point for the elastic constants, 2 runs (10 atoms, 54 k-points, spin-polarised): 1.7 to 2.7 min each on 16 vCPUs.", "Together these used 7.1 vCPU-hours."]}}